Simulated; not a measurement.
{"material": "amorphous SiO₂/largely crystalline HfO₂ with an oxide layer of 75% Sm and 25% Ti", "family": "dipole layers between amorphous silica and largely crystalline hafnia", "design": {"dopant": "Ti", "codopant": "Sm", "share": 75}, "added_cations_1e14_per_cm2": {"Sm": 5.44, "Ti": 1.81}, "method": "Learned potentials made this structure. NEP89 quenched the two films, and PET-MAD relaxed them, and then, with every mass set to 25 u, melted the middle of the stack at 5000 K, held it at 3200 K for 4.5 ps, cooled it to 1400 K in 9 ps and then to 100 K, and relaxed it. r²SCAN in our DFT code at 500 eV (PAW, Γ point, dipole correction) then relaxed it for up to 12 steps, towards 0.12 eV/Å. Atoms tagged 0 stayed where the potentials put them, and those tagged 2 moved as one body. The undoped stacks' and crystalline oxides' values were calculated beforehand in our DFT code, with the same PAW files. A threshold shift is the vacuum step of a blank, which is the same stack with a layer of HfO₂, less this stack's. The learned potential is poor for open 4f shells, so it melted Y in place of Sm, and only the DFT relaxation tells the two apart. There Sm is trivalent, with its 4f electrons held in the core, so their levels are left out of the gap.", "check_against_measurements": "This method missed its check: for six elements, differences between mean shifts were 0.32 V off, where 0.25 was allowed and predicting no change gives 0.44. That supports a large change's direction, and not its size. The other quantities are unchecked. No measured shift was compared for Sm. Measured with Ti alone, in other stacks: about +0.25 V for 1 nm of its oxide (Maeng et al., Applied Physics Letters 96, 082905, 2010).", "limits": "There is no silicon channel, gate metal or fixed charge, and the layer was put at the interface by hand. The potentials have no explicit long-range electrostatics. PET-MAD's energies favour large dipoles more than r²SCAN's do, so it probably exaggerates differences between layers. The slab's free faces can set its gap. The melt's height is fixed by an assumed volume for each oxide, which the added thickness mostly repeats.", "note": "This is one small glass. Its step scatters from glass to glass by 0.6 to 1.2 V, depending on the layer, so only the mean of many is a prediction. A state's shares are as our DFT code divides it among the atoms, and another division would give other shares.", "caution": "Some of these results are doubtful; see the notes after them.", "zero_of_the_shifts": "The blank only adds HfO₂ to HfO₂, which should shift nothing, yet its vacuum step lies 0.26 ± 0.05 V from that of the stack with no layer, for an unknown cause. So the zero of these shifts is unsure by about that much, and those from the blank were mostly more negative than the measured ones.", "threshold_shift_of_all_cells_V": {"mean": -0.375, "standard_error": 0.073, "cells": 128, "mean_from_the_stack_with_no_layer": -0.11}, "r2SCAN": {"vacuum_step_hafnia_less_silica_eV": -1.196, "slab_gap_eV": 3.269, "highest_filled_state_shares": {"Si": 0.0, "O": 0.95, "Hf": 0.04, "Sm": 0.01, "Ti": 0.0}, "lowest_empty_state_shares": {"Si": 0.01, "O": 0.22, "Hf": 0.01, "Sm": 0.02, "Ti": 0.74}, "threshold_shift_V": -0.637, "largest_force_left_eV_per_angstrom": 0.099, "dopants": {"Sm": {"effective_coordination_number": 5.14, "oxygen_bond_angstrom": 2.319, "share_of_its_oxygens_on_Si": 0.42, "share_of_its_oxygens_on_Hf": 0.54}, "Ti": {"effective_coordination_number": 5.12, "oxygen_bond_angstrom": 1.937, "share_of_its_oxygens_on_Si": 0.45, "share_of_its_oxygens_on_Hf": 0.45}}, "Si_O_Si_bridges": 42, "oxygens_on_one_Si": 12, "O_O_bonds": 0}, "structure_from_the_learned_potentials": {"cell_angstrom": [10.5, 10.5, 29.0], "elements": "Si O O O O Si O Si O O O O O O O O Si O O O O Si Si O Si Si Si Si O O O O O O O O O Si O O O Si Si O O O Si O Si Si Si Si O O Si O O O O O O O Si Si O O Si Si O Si O O Hf O O O Hf O O Hf O Hf Hf Hf O O O Hf Hf Hf O O O O O O O O O O O Hf O Hf Hf O O O Hf Hf O Hf O Hf O O O O O Hf Hf O O O O O Hf O O O O Hf Hf O Hf O O O O O O O Hf Hf O Sm Ti O Ti O Sm O O Sm O O Sm Sm O O O O O O Sm", "tags": "111110011001101000000000011101110111111111001001100110110110101100000001212111111121211212121212122122221121111111212222212221112212211122221222111111111111111111111", "positions_angstrom": [[1.958, 9.534, 11.003], [6.546, 4.75, 11.678], [6.914, 9.718, 16.73], [2.256, 7.95, 10.706], [4.4, 0.553, 10.119], [8.188, 0.898, 6.654], [1.486, 5.811, 5.005], [4.862, 1.966, 10.845], [0.278, 6.702, 11.812], [5.612, 6.841, 7.001], [10.018, 4.666, 8.264], [8.308, 3.191, 10.383], [9.668, 3.024, 13.929], [2.063, 1.444, 7.625], [8.888, 9.117, 10.028], [3.98, 1.221, 5.676], [5.26, 0.381, 6.247], [0.76, 6.857, 7.32], [5.217, 0.581, 7.848], [10.128, 4.132, 5.758], [8.543, 2.496, 6.98], [6.962, 6.324, 7.8], [1.515, 7.2, 5.914], [6.756, 0.891, 5.842], [4.861, 9.972, 8.956], [1.676, 6.468, 11.02], [9.51, 2.079, 10.601], [8.049, 10.042, 15.579], [9.312, 0.175, 5.68], [5.725, 2.974, 9.821], [8.463, 8.462, 15.21], [2.666, 5.47, 11.822], [3.102, 7.544, 6.128], [0.449, 9.756, 11.589], [3.564, 2.893, 11.312], [2.919, 10.002, 12.167], [6.247, 9.344, 9.565], [0.547, 2.514, 13.235], [1.873, 10.372, 9.622], [10.258, 1.518, 9.254], [6.772, 5.347, 9.154], [6.045, 4.884, 13.243], [1.259, 4.335, 5.718], [4.125, 8.691, 8.263], [1.465, 5.712, 9.614], [7.865, 5.227, 6.934], [2.407, 1.551, 5.995], [0.644, 8.072, 14.094], [10.038, 7.446, 13.056], [0.943, 5.465, 8.141], [9.067, 4.085, 7.013], [7.718, 9.156, 8.933], [7.222, 0.327, 14.466], [0.387, 9.993, 7.544], [9.36, 9.705, 11.433], [0.804, 1.088, 14.009], [1.448, 0.438, 5.299], [8.799, 0.791, 11.472], [7.035, 3.981, 14.141], [7.754, 7.709, 8.233], [0.187, 2.52, 11.615], [8.077, 10.421, 7.999], [6.839, 4.089, 10.217], [3.149, 4.022, 12.418], [0.643, 8.482, 5.361], [5.111, 9.277, 5.922], [0.287, 9.986, 5.921], [4.492, 8.036, 6.806], [2.027, 2.975, 5.261], [0.948, 0.635, 8.545], [1.867, 4.512, 7.221], [1.906, 3.435, 13.313], [8.368, 9.692, 22.457], [0.662, 2.786, 16.633], [4.488, 9.685, 23.943], [8.454, 0.921, 18.552], [9.945, 0.916, 19.858], [8.568, 2.713, 20.338], [1.258, 9.482, 16.58], [2.425, 6.033, 18.232], [6.344, 4.777, 18.831], [4.643, 8.039, 19.678], [0.534, 0.931, 23.554], [2.052, 9.773, 18.487], [7.253, 0.943, 22.173], [8.983, 6.197, 20.152], [8.962, 8.093, 18.134], [5.785, 0.938, 23.567], [7.63, 6.212, 18.105], [3.126, 6.176, 22.462], [3.278, 9.623, 20.296], [1.679, 9.678, 23.981], [6.538, 6.705, 16.47], [4.488, 6.18, 23.944], [3.258, 2.724, 20.32], [1.68, 6.176, 23.981], [3.994, 9.088, 17.898], [6.933, 6.192, 23.995], [1.683, 2.677, 23.98], [0.964, 4.723, 18.764], [4.538, 4.436, 21.979], [0.536, 7.929, 23.558], [4.534, 0.933, 21.982], [0.535, 4.428, 23.557], [1.898, 2.728, 18.506], [1.208, 7.65, 18.722], [4.491, 2.688, 23.936], [6.577, 7.68, 19.111], [7.251, 2.668, 18.54], [9.995, 8.056, 19.857], [9.125, 6.327, 13.795], [4.631, 0.973, 19.863], [5.821, 1.724, 12.098], [9.862, 4.294, 19.89], [9.781, 0.943, 21.97], [5.767, 2.664, 20.053], [9.785, 7.937, 21.974], [4.538, 7.928, 21.985], [9.738, 9.692, 23.928], [5.784, 4.438, 23.569], [8.371, 6.192, 22.462], [4.324, 6.656, 18.112], [7.256, 7.94, 22.177], [6.934, 2.689, 23.989], [6.93, 9.689, 23.986], [8.636, 9.607, 20.337], [4.619, 4.343, 19.807], [5.799, 9.784, 20.108], [2.007, 0.928, 22.166], [9.739, 6.186, 23.936], [0.785, 0.902, 18.178], [8.369, 2.692, 22.458], [3.124, 9.679, 22.464], [3.252, 1.075, 18.346], [7.262, 9.711, 18.721], [0.634, 9.75, 20.018], [9.782, 4.44, 21.973], [2.011, 7.927, 22.172], [7.256, 4.445, 22.178], [2.007, 4.428, 22.167], [0.588, 2.604, 20.036], [9.741, 2.688, 23.93], [5.787, 7.936, 23.571], [3.124, 2.68, 22.459], [8.966, 8.624, 12.565], [2.259, 9.765, 14.142], [0.776, 1.011, 16.074], [9.46, 0.282, 15.944], [7.72, 6.796, 14.958], [6.147, 6.404, 13.897], [7.523, 2.011, 13.265], [3.406, 4.124, 18.166], [8.755, 4.26, 18.237], [0.105, 7.702, 16.262], [7.389, 2.749, 16.604], [2.637, 0.915, 15.756], [9.098, 3.761, 15.929], [4.41, 7.2, 15.963], [4.459, 4.424, 13.329], [5.918, 0.97, 18.244], [3.482, 6.172, 20.32], [2.181, 6.556, 16.357], [4.127, 9.088, 15.088], [8.898, 5.985, 16.325], [4.662, 0.205, 16.481]]}, "structure_after_r2SCAN": {"cell_angstrom": [10.5, 10.5, 29.0], "elements": "Si O O O O Si O Si O O O O O O O O Si O O O O Si Si O Si Si Si Si O O O O O O O O O Si O O O Si Si O O O Si O Si Si Si Si O O Si O O O O O O O Si Si O O Si Si O Si O O Hf O O O Hf O O Hf O Hf Hf Hf O O O Hf Hf Hf O O O O O O O O O O O Hf O Hf Hf O O O Hf Hf O Hf O Hf O O O O O Hf Hf O O O O O Hf O O O O Hf Hf O Hf O O O O O O O Hf Hf O Sm Ti O Ti O Sm O O Sm O O Sm Sm O O O O O O Sm", "tags": "111110011001101000000000011101110111111111001001100110110110101100000001212111111121211212121212122122221121111111212222212221112212211122221222111111111111111111111", "positions_angstrom": [[1.926, 9.508, 11.012], [6.441, 4.675, 11.663], [6.696, 9.625, 16.802], [2.154, 7.906, 10.77], [4.325, 0.539, 10.085], [8.188, 0.898, 6.654], [1.486, 5.811, 5.005], [4.731, 1.971, 10.798], [0.093, 6.647, 11.762], [5.612, 6.841, 7.001], [10.018, 4.666, 8.264], [8.216, 3.141, 10.31], [9.51, 3.057, 13.869], [2.063, 1.444, 7.625], [8.945, 9.086, 9.975], [3.98, 1.221, 5.676], [5.26, 0.381, 6.247], [0.76, 6.857, 7.32], [5.217, 0.581, 7.848], [10.128, 4.132, 5.758], [8.543, 2.496, 6.98], [6.962, 6.324, 7.8], [1.515, 7.2, 5.914], [6.756, 0.891, 5.842], [4.861, 9.972, 8.956], [1.541, 6.433, 11.047], [9.441, 2.062, 10.55], [7.735, 9.976, 15.59], [9.312, 0.175, 5.68], [5.62, 2.963, 9.791], [8.212, 8.419, 15.208], [2.498, 5.441, 11.9], [3.102, 7.544, 6.128], [0.427, 9.725, 11.655], [3.417, 2.889, 11.241], [2.91, 9.991, 12.143], [6.261, 9.369, 9.572], [0.378, 2.498, 13.221], [1.817, 10.335, 9.632], [10.243, 1.519, 9.227], [6.733, 5.335, 9.144], [5.907, 4.753, 13.218], [1.259, 4.335, 5.718], [4.125, 8.691, 8.263], [1.45, 5.694, 9.621], [7.865, 5.227, 6.934], [2.407, 1.551, 5.995], [0.422, 7.921, 14.077], [9.819, 7.359, 13.019], [0.943, 5.465, 8.141], [9.067, 4.085, 7.013], [7.728, 9.156, 8.928], [6.746, 0.163, 14.52], [0.387, 9.993, 7.544], [9.347, 9.672, 11.401], [0.544, 1.05, 13.957], [1.448, 0.438, 5.299], [8.751, 0.742, 11.396], [6.859, 3.839, 14.138], [7.754, 7.709, 8.233], [0.081, 2.522, 11.586], [8.077, 10.421, 7.999], [6.759, 4.053, 10.187], [2.993, 3.959, 12.401], [0.643, 8.482, 5.361], [5.111, 9.277, 5.922], [0.287, 9.986, 5.921], [4.492, 8.036, 6.806], [2.027, 2.975, 5.261], [0.948, 0.635, 8.545], [1.867, 4.512, 7.221], [1.785, 3.347, 13.314], [7.994, 9.592, 22.49], [0.4, 2.71, 16.654], [4.114, 9.585, 23.977], [8.123, 0.836, 18.582], [9.602, 0.825, 19.889], [8.197, 2.623, 20.378], [0.882, 9.462, 16.603], [2.112, 5.936, 18.25], [5.975, 4.718, 18.899], [4.284, 7.968, 19.676], [0.16, 0.831, 23.587], [1.714, 9.726, 18.503], [6.879, 0.843, 22.207], [8.615, 6.102, 20.191], [8.633, 7.942, 18.182], [5.411, 0.838, 23.601], [7.273, 6.128, 18.139], [2.752, 6.076, 22.496], [2.893, 9.554, 20.357], [1.305, 9.578, 24.015], [6.244, 6.617, 16.459], [4.114, 6.08, 23.978], [2.88, 2.636, 20.367], [1.306, 6.076, 24.015], [3.687, 9.161, 18.046], [6.559, 6.092, 24.029], [1.309, 2.577, 24.014], [0.618, 4.659, 18.852], [4.164, 4.336, 22.013], [0.162, 7.829, 23.592], [4.16, 0.833, 22.015], [0.161, 4.328, 23.591], [1.549, 2.662, 18.577], [0.882, 7.565, 18.705], [4.117, 2.588, 23.97], [6.214, 7.591, 19.109], [6.873, 2.56, 18.61], [9.667, 7.951, 19.887], [8.832, 6.301, 13.739], [4.247, 0.818, 19.892], [5.645, 1.721, 12.08], [9.492, 4.204, 19.925], [9.407, 0.843, 22.004], [5.384, 2.542, 20.076], [9.411, 7.837, 22.008], [4.164, 7.828, 22.018], [9.364, 9.592, 23.962], [5.411, 4.338, 23.603], [7.997, 6.092, 22.496], [3.938, 6.684, 18.016], [6.882, 7.84, 22.21], [6.56, 2.589, 24.023], [6.557, 9.59, 24.02], [8.298, 9.498, 20.366], [4.266, 4.228, 19.874], [5.455, 9.662, 20.209], [1.633, 0.828, 22.199], [9.365, 6.086, 23.969], [0.426, 0.848, 18.205], [7.995, 2.593, 22.492], [2.75, 9.579, 22.498], [2.887, 1.051, 18.37], [6.914, 9.616, 18.805], [0.282, 9.656, 20.022], [9.409, 4.34, 22.007], [1.638, 7.827, 22.206], [6.882, 4.345, 22.212], [1.634, 4.328, 22.201], [0.213, 2.517, 20.088], [9.367, 2.588, 23.964], [5.413, 7.836, 23.605], [2.75, 2.58, 22.493], [8.85, 8.625, 12.517], [1.977, 9.673, 14.082], [0.5, 0.953, 16.082], [9.079, 0.386, 15.808], [7.469, 6.736, 14.982], [5.944, 6.266, 13.88], [7.41, 1.801, 13.258], [3.076, 4.054, 18.218], [8.387, 4.156, 18.263], [-0.156, 7.528, 16.313], [6.897, 2.623, 16.668], [2.328, 0.825, 15.732], [8.72, 3.596, 15.944], [4.083, 6.818, 15.731], [4.313, 4.322, 13.313], [5.6, 0.809, 18.344], [3.161, 6.084, 20.307], [1.817, 6.301, 16.34], [3.812, 8.855, 15.151], [8.566, 5.876, 16.315], [4.463, 0.143, 16.414]]}, "notes_on_the_results": {"known_limit": "Where our DFT code holds a lanthanide's 4f shell in the core, it uses pslibrary's PAW files with an added f projector. That projector was set by agreement with VASP, so a repeat in VASP isn't wholly independent. "}, "run_times": ["melt and quench of 2 cells with the learned potential PET-MAD, 64 runs (165 atoms): 2,816 to 5,030 s each on 4 vCPUs (AMD EPYC, Intel Xeon).", "r²SCAN relaxation in our DFT code, 128 runs (165 atoms): 167 to 1,316 s each on 16 vCPUs (AMD EPYC, Intel Xeon).", "HSE06 single point in our DFT code, 4 runs (165 atoms): 504 to 948 s each on 16 vCPUs (AMD EPYC, Intel Xeon)."]}